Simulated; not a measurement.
{"formula": "LaHfPd2", "space_group": "R-3m", "property": "electric field gradients and quadrupole couplings", "method": {"name": "r²SCAN", "program": "our DFT code", "known_error": "In our tests on 74 crystals, 83 quadrupole couplings of various elements lay typically 10% from the measured ones, and within 25% four times in five, though small ones can be far off."}, "notes": ["The gradients are for atoms at rest. Vzz is the tensor's principal value of largest size. A coupling is the size of eQVzz/h, for the isotope's tabulated quadrupole moment Q (Stone, IAEA, INDC(NDS)-0833, 2021).", "Spin–orbit coupling is left out, which can move the gradients at and beside Hf. In our tests it moved some heavy elements' by next to nothing, and Bi's in Bi₂Se₃ by over half.", "The gradient at Pd is what is left of large parts that cancel. In our repeats of gradients over 0.3 × 10²¹ V/m² that passed our other checks, our DFT code's and VASP's sizes differed by over a quarter at 3 of 36 sites of Pd and 12 of 55 of Pt."], "caution": "Some of these results are doubtful; see the notes after them.", "structure": {"cell": {"a": 4.591, "c": 15.106}, "sites": [["La", "3a", 0, 0, 0], ["Hf", "3b", 0, 0, 0.5], ["Pd", "6c", 0, 0, 0.2103]], "relaxed_in": "r²SCAN", "starting_structure": "a calculated one from the Alexandria database"}, "values": {"sites": {"La": {"Vzz_1e21_V_per_m2": -6.85, "asymmetry": 0.0, "Vzz_axis": "along c (towards a neighbouring Pd)", "isotope": "139La", "quadrupole_coupling_size_MHz": 34.1, "highest_NQR_line_MHz": 7.31}, "Hf": {"Vzz_1e21_V_per_m2": 42.9, "asymmetry": 0.0, "isotope": "177Hf", "quadrupole_coupling_size_MHz": 3494, "highest_NQR_line_MHz": 749}, "Pd": {"Vzz_1e21_V_per_m2": 3.29, "asymmetry": 0.0, "isotope": "105Pd", "quadrupole_coupling_size_MHz": 52.5, "highest_NQR_line_MHz": 15.8}}}, "ground_state": {"method": "r²SCAN", "program": "our DFT code", "energy_above_hull_meV_per_atom": 112, "magnetic_order": "none"}, "notes_on_the_results": {"notes": ["At Hf and Pd, a coarser mesh of k-points may change the gradient by up to a quarter, or by 0.04 × 10²¹ V/m² where it is small."]}, "run_times": {"this_property": ["Our DFT code, r²SCAN single point with electric field gradients, 2 runs (4 atoms): 15 s (5,324 k-points) and 33 s (12,096 k-points) on 16 vCPUs (Intel Xeon)."]}}